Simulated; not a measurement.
{"formula": "Sc6Co2Pt", "space_group": "Immm", "property": "Bader charges", "method": {"name": "r²SCAN, with Bader's analysis of the density", "program": "our DFT code", "known_error": "In our tests on over 100 crystals, our DFT code's and VASP's mean charges of an element differed by 0.01 e in the median, and by about 0.3 e at most, in perchlorates, where our DFT code's match a calculation with all the electrons."}, "notes": ["Sites are numbered by element in the order of the structure's list, and are given only where an element's atoms differ by 0.05 e or more.", "A Bader charge is not an oxidation state: in a salt it's usually smaller, and in an alloy it also counts how the atoms share the space.", "Our own script averages the atoms' charges, and gives any maximum of the density on a bond between two like atoms of a non-metal or metalloid to those atoms.", "The values leave out spin–orbit coupling.", "The remaining notes are on the crystal's structure and ground state.", "r²SCAN puts the magnetic metals Cr, Fe and Co too low in energy beside many of their compounds, so one that has been made can seem unstable, most of all where that element is among its competing phases.", "r²SCAN can give a metal moments that are too large, or that the real one lacks, and can choose the wrong order."], "caution": "Some of these results are doubtful; see the notes after them.", "values": {"mean_charges_e": null}, "structure": {"cell": {"a": 8.646, "b": 8.807, "c": 8.935}, "sites": [["Sc", "8l", 0, 0.1963, 0.1726], ["Sc", "8m", 0.3058, 0, 0.2502], ["Sc", "8n", 0.3184, 0.2698, 0], ["Co", "4e", 0.1529, 0, 0], ["Co", "4i", 0, 0, 0.3815], ["Pt", "2b", 0, 0.5, 0.5], ["Pt", "2d", 0.5, 0, 0.5]], "relaxed_in": "r²SCAN", "starting_structure": "a calculated one from the Alexandria database"}, "ground_state": {"method": "r²SCAN", "program": "our DFT code", "energy_above_hull_meV_per_atom": 38, "magnetic_order": "antiferromagnetic"}, "notes_on_the_results": {"notes": ["A run for this analysis departs from the ground state's: a moment differs by 1.62 μB. So one of the two isn't converged, or they are in different states. For that reason its figures, which follow, don't count as the crystal's values.", "Bader charges, in e, as each element's mean: Sc +1.18, Co −2.01 and Pt −3.06.", "Where an element's atoms differ, their charges by site are: Sc1 +1.26, Sc2 +1.00, Sc3 +1.28, Co1 −1.92, Co2 −2.11, Pt1 −2.91 and Pt2 −3.21.", "The atoms' regions have mean volumes, in Å³, of: Sc 14.2, Co 23.9 and Pt 37.1."]}, "run_times": {"this_property": ["Our DFT code, r²SCAN single point with Bader charges (36 atoms, 128 k-points, spin-polarised): 32 min on 32 vCPUs (AMD EPYC)."]}}